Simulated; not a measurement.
{"formula": "MoOF4", "space_group": "P2_1/c", "property": "electric field gradients and quadrupole couplings", "method": {"name": "r²SCAN+rVV10", "program": "dft", "known_error": "In our tests on 74 crystals, 83 quadrupole couplings of various elements lay typically 10% from the measured ones, and within 25% four times in five, though small ones can be far off."}, "notes": ["The gradients are for atoms at rest. Vzz is the tensor's principal value of largest size. A coupling is the size of eQVzz/h, for the isotope's tabulated quadrupole moment Q (Stone, IAEA, INDC(NDS)-0833, 2021). A site's number counts its element's sites in the structure's order.", "The remaining notes are on the crystal's structure and ground state.", "In a wide-gap oxide of Ti, V, Nb, Ta, Mo or W, the gap in r²SCAN+rVV10 is typically 0 to 15% below the measured edge of absorption, by our tests."], "values": {"sites": {"Mo1": {"Vzz_1e21_V_per_m2": -7.57, "asymmetry": 0.51, "isotope": "95Mo", "quadrupole_coupling_size_MHz": 4.02, "highest_NQR_line_MHz": 1.15}, "Mo2": {"Vzz_1e21_V_per_m2": -7.27, "asymmetry": 0.62, "isotope": "95Mo", "quadrupole_coupling_size_MHz": 3.87, "highest_NQR_line_MHz": 1.09}, "O1": {"Vzz_1e21_V_per_m2": -3.11, "asymmetry": 0.69, "Vzz_axis": "towards a neighbouring Mo", "isotope": "17O", "quadrupole_coupling_size_MHz": 1.92, "highest_NQR_line_MHz": 0.535}, "O2": {"Vzz_1e21_V_per_m2": -3.4, "asymmetry": 0.66, "Vzz_axis": "towards a neighbouring Mo", "isotope": "17O", "quadrupole_coupling_size_MHz": 2.11, "highest_NQR_line_MHz": 0.59}, "F1": {"Vzz_1e21_V_per_m2": 10.7, "asymmetry": 0.08}, "F2": {"Vzz_1e21_V_per_m2": 6.94, "asymmetry": 0.76}, "F3": {"Vzz_1e21_V_per_m2": 7.11, "asymmetry": 0.69}, "F4": {"Vzz_1e21_V_per_m2": 7.45, "asymmetry": 0.6}, "F5": {"Vzz_1e21_V_per_m2": 7.53, "asymmetry": 0.57}, "F6": {"Vzz_1e21_V_per_m2": 7.49, "asymmetry": 0.59}, "F7": {"Vzz_1e21_V_per_m2": 6.7, "asymmetry": 0.74}, "F8": {"Vzz_1e21_V_per_m2": 10.8, "asymmetry": 0.09}}}, "structure": {"cell": {"a": 5.364, "b": 16.391, "c": 7.669, "beta": 92.29}, "sites": [["Mo", "4e", 0.2334, 0.1087, 0.0928], ["Mo", "4e", 0.241, 0.6429, 0.0108], ["O", "4e", 0.0624, 0.6399, 0.8307], ["O", "4e", 0.3853, 0.0717, 0.9277], ["F", "4e", 0.0124, 0.1613, 0.3202], ["F", "4e", 0.0889, 0.582, 0.4723], ["F", "4e", 0.1926, 0.2158, 0.0279], ["F", "4e", 0.2305, 0.5375, 0.0917], ["F", "4e", 0.2496, 0.0241, 0.2503], ["F", "4e", 0.3007, 0.753, 0.0377], ["F", "4e", 0.4505, 0.1271, 0.5757], ["F", "4e", 0.5099, 0.1506, 0.2349]], "relaxed_in": "r²SCAN+rVV10", "starting_structure": "a measured one from the Crystallography Open Database"}, "ground_state": {"method": "r²SCAN+rVV10", "program": "dft", "energy_above_hull_meV_per_atom": 0, "magnetic_order": "none"}, "notes_on_the_results": {"notes": ["By Löwdin's projections, O1's p orbital along the axis of Vzz holds 1.51 electrons, and the two across it 1.46 each on average; O2's p orbital along the axis of Vzz holds 1.51 electrons, and the two across it 1.46 each on average. These counts move charge from anions to cations, so they compare only between sites with like neighbours, and to about 0.03 electron. In our tests an imbalance of under 0.2 electron followed the gradient poorly.", "The remaining notes are on the crystal's structure and ground state.", "Its volume ends 8% smaller than in the measured structure from which it began. The calculation leaves out thermal and zero-point expansion."]}, "run_times": {"this_property": ["r²SCAN+rVV10 single point with electric field gradients (48 atoms, 64 k-points): 36 s on 16 vCPUs (AMD EPYC).", "r²SCAN+rVV10 single point (48 atoms, 64 k-points): 2.1 min on 16 vCPUs (Intel Xeon).", "Together these used 43 vCPU-minutes."]}}